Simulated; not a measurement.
{"formula": "C16H28Co2N2O22P4", "space_group": "P-1", "property": "refractive index and optical absorption", "method": {"name": "r²SCAN+rVV10 by independent particles, moved to HSE06's gap, without excitons, local fields, phonons or spin–orbit coupling", "program": "dft", "known_error": "We have no test on magnets, and in our tests on 54 other crystals with direct gaps over 1.2 eV, it missed the refractive index measured below the gap by 3% on average."}, "notes": ["The onsets share the error of HSE06's gap. In our tests on 44 magnetic insulators of 3d metals, HSE06 missed the measured gap, mostly an edge of absorption, by 0.7 eV on average, and was usually too wide.", "Coordinates of k are in the reciprocal axes of the conventional cell.", "The remaining notes are on the crystal's structure and ground state.", "Without a U, the gap in r²SCAN+rVV10 of a compound with moments on an open d shell can be several times too narrow.", "r²SCAN+rVV10 can choose the wrong magnetic order, or give one to a crystal that really has none."], "caution": "Some of these results are doubtful; see the notes after them.", "values": {"refractive_index_at_long_wavelengths": 1.64, "electronic_permittivity": 2.7, "refractive_index_at_589_nm": 1.66, "refractive_index_at_589_nm_by_polarisation": {"at 42° from b": 1.53, "at 40° from c": 1.71, "at 37° from a": 1.73}, "birefringence_at_long_wavelengths": 0.185, "birefringence_at_589_nm": 0.199, "abbe_number": 45, "onset_of_direct_absorption_at_1_per_μm_eV": 4.07, "onset_above_band_gap_eV": 0.6, "onset_of_direct_absorption_at_10_per_μm_eV": 4.11, "direct_absorption_at_589_nm_per_μm": 0, "efficiency_of_an_ideal_solar_cell_0.5_μm_thick_by_direct_absorption_percent": 0.4}, "structure": {"cell": {"a": 7.074, "b": 9.157, "c": 11.841, "alpha": 92.11, "beta": 109.42, "gamma": 109.62}, "sites": [["N", "2i", 0.0305, 0.3935, 0.1381], ["H", "2i", 0.0095, 0.987, 0.1573], ["H", "2i", -0.0112, 0.5178, 0.3913], ["H", "2i", 0.0172, 0.4473, 0.2119], ["H", "2i", 0.2044, 0.6446, 0.6796], ["H", "2i", 0.2708, 0.1157, 0.9175], ["H", "2i", 0.2421, 0.9307, 0.0698], ["H", "2i", 0.2718, 0.7747, 0.9006], ["H", "2i", 0.281, 0.0348, 0.4579], ["H", "2i", 0.3008, 0.3997, 0.7205], ["H", "2i", 0.3376, 0.5549, 0.1781], ["H", "2i", 0.4023, 0.4052, 0.0227], ["H", "2i", 0.4691, 0.881, 0.7404], ["H", "2i", 0.4095, 0.8193, 0.2496], ["H", "2i", 0.4419, 0.2456, 0.2823], ["Co", "2i", 0.1015, 0.2733, 0.4563], ["C", "2i", 0.0824, 0.2267, 0.9615], ["C", "2i", 0.1171, 0.1298, 0.8713], ["C", "2i", 0.11, 0.8241, 0.0169], ["C", "2i", 0.1306, 0.1983, 0.756], ["C", "2i", 0.1316, 0.7398, 0.9263], ["C", "2i", 0.2172, 0.4475, 0.1199], ["C", "2i", 0.2477, 0.3648, 0.0327], ["C", "2i", 0.5012, 0.5344, 0.5604], ["P", "2i", 0.1336, 0.8016, 0.3446], ["P", "2i", 0.2297, 0.075, 0.6807], ["O", "2i", 0.047, 0.5866, 0.6528], ["O", "2i", 0.0944, 0.7228, 0.4496], ["O", "2i", 0.0963, 0.9061, 0.6765], ["O", "2i", 0.2186, 0.7205, 0.2713], ["O", "2i", 0.2369, 0.1291, 0.5621], ["O", "2i", 0.2817, 0.3568, 0.7922], ["O", "2i", 0.2914, 0.9786, 0.3876], ["O", "2i", 0.3407, 0.4641, 0.588], ["O", "2i", 0.3389, 0.3459, 0.3782], ["O", "2i", 0.4647, 0.1063, 0.7718], ["O", "2i", 0.4726, 0.7798, 0.7597]], "relaxed_in": "r²SCAN+rVV10", "starting_structure": "a measured one from the Crystallography Open Database"}, "ground_state": {"method": "r²SCAN+rVV10", "program": "dft", "energy_above_hull_meV_per_atom": 158, "magnetic_order": "antiferromagnetic"}, "notes_on_the_results": {"notes": ["Every transition is moved up by 1.97 eV, which makes the least direct gap 3.48 eV, as in HSE06. That is also its band gap, to within 0.02 eV.", "The transition across r²SCAN+rVV10's least direct gap, at the zone-boundary point k = (0.5, 0, 0), is forbidden or nearly so: its Kane energy 2|p|²/m is under 0.01 eV. No transition at that point up to 3.0 eV higher has a mean Kane energy of 1 eV.", "Direct absorption that is under 1 per μm, but can still matter in a thick piece, begins at the least direct gap of 3.48 eV.", "Some polarisation reaches 1 per μm at 3.51 eV, and each has done so by 5.19 eV. But they don't all reach it at once until 5.62 eV.", "Up to 10 eV, the mean ε₂, smoothed by 0.1 eV, has peaks of 0.32 at 4.1 eV, 0.25 at 5.6 eV, 2.1 at 6.7 eV and 2.0 at 7.5 eV.", "The shift exceeds the gap that it corrects, so the strength of the absorption near the edge is uncertain. Where that absorption is strong, the index is uncertain too, even at long wavelengths. In a magnet one shift for all transitions is crude, and those within an ion's own shell, which colour many such crystals, are missing. Local fields would lower the index and the absorption most for light polarised perpendicular to its chains.", "The remaining notes are on the crystal's structure and ground state.", "Its volume ends 5% smaller than in the measured structure from which it began. The calculation leaves out thermal and zero-point expansion."]}, "run_times": {"this_property": ["HSE06 single point with band energies (74 atoms, 12 k-points, bands at 6 k-points, spin-polarised): 2.1 min on 32 vCPUs (AMD EPYC).", "r²SCAN+rVV10 single point with independent-particle optics (74 atoms, 72 k-points, 323 bands, k·p interpolation between the k-points, spin-polarised): 9.1 min on 16 vCPUs (AMD EPYC).", "r²SCAN+rVV10 single point with independent-particle optics (74 atoms, 72 k-points, 1 k-point for the optics, 104 empty bands, spin-polarised): 11 min on 16 vCPUs (AMD EPYC).", "Together these used 6.5 vCPU-hours."]}}